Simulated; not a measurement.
{"property": "how strain changes a hop's barrier", "host": "zinc-blende ZnSe", "formula": "ZnSe", "defect": "an interstitial Br", "symbol": "Br_i", "method": "Plane-wave PAW DFT, in a supercell of 256 sites with one k-point away from Γ, Gaussian smearing of 0.01 eV and no symmetry, at 0 K and without vibrations, dispersion or spin–orbit coupling. The starts are the lowest form and the highest saddle of the lowest path for long-range travel that a search with elastic bands had found in r²SCAN, without strain and with an older build. r²SCAN relaxed the atoms to 0.005 eV/Å without strain, and to 0.01 at each strain of the series. The saddle, to twice those forces, came from a minimum-mode search that tested its curvature and order once but not its ends, and was mostly followed by relaxations across that mode and our own Newton steps along it. HSE06 and PBEsol each moved the atoms again, without strain. Each method has its own lattice and elastic constants, and its cutoff's middle is 450 eV in r²SCAN, 390 eV in HSE06 and 390 eV in PBEsol. Each relaxed cell was searched for lower electronic states. A strained one starts from the unstrained structure and magnetic order, so another form may come lower under strain. Dipoles come from the stress less the perfect supercell's, averaged over the defect's own symmetry. Charged formation energies have Kumagai and Oba's correction, with r²SCAN's static permittivity and its slope in the strain. Their dipoles take the band edge's own slope, in place of the program's estimated offset. A barrier is a plain difference of energies.", "known_error": "This kind missed its check against measurements. The main methods missed five measured migration volumes, all small, by 93% of their mean size on average. Only one was in a host with a gap, germanium, where r²SCAN has the right sign but over twice the size. No saddle's anisotropy was checked. A migration volume can depend on the supercell's size, mostly in oxides and Ge. In r²SCAN a larger supercell changed 13 of 77 migration volumes by over 10% and 0.5 Å³, with a median of 19% among those. Ten of them were among the 32 in oxides, and two among the five in Ge.", "definitions": "Strain and stress are positive in tension. The conventional cell's a lies along x and its b in the plane of x and y, and tensors are listed as xx, yy, zz, yz, xz and xy. The elastic dipole is minus the formation energy's slope in the strain, with the atoms' chemical potentials fixed. The relaxation volume is that energy's slope in the pressure, where 1 Å³ is 6.24 meV/GPa. It's the crystal's change of volume at a fixed number of sites. An atom's listed neighbours are only its nearest, and may leave out bonds that are over about a tenth longer. A charged defect's values depend on where its electrons go, and have the Fermi level tied to the valence band's top unless they name the conduction band. Where a strain splits either edge, dipoles and slopes take its mean. The barrier is the saddle's energy over the lowest form's, which needn't lie beside it, and leaves out the defect's formation. The migration dipole is the saddle's less the mean over the lowest form's orientations, and a positive migration volume means that pressure raises the barrier. Under biaxial strain the crystal is a film on the named plane with a free face, and under uniaxial stress a bar along the named direction with free sides, both by linear elasticity. Slopes are for the printed orientation under each equivalent plane or direction. The series takes at each sign the one that lowers the energy most, as if the defect could turn, and does so for the form and the saddle separately, so it gives the easiest copy of this hop, which needn't be enough for long-range travel. The barrier's slopes hold only while a strain splits the lowest form's orientations by less than kT.", "notes": ["Another saddle on the path lay within 0.15 eV of this one, and could become the highest under strain.", "Another form lay within 0.15 eV of the lowest, and could fall below it under strain.", "This charge needn't be the stable one at a given Fermi level.", "In PBEsol the saddle's structure lies level with the lowest form or below it, so there the hop's values are only differences between these two structures.", "At a biaxial strain of +1% in r²SCAN, the saddle may have changed its form, as an atom moved 0.52 Å.", "The series has no value for the saddle at a biaxial strain of +2%, since the search left this saddle."], "host_crystal": {"space_group": "F-43m", "a_b_c_Å": {"r²SCAN": [5.667, 5.667, 5.667], "HSE06": [5.701, 5.701, 5.701], "PBEsol": [5.634, 5.634, 5.634]}, "volume_per_atom_Å3": {"r²SCAN": 22.74, "HSE06": 23.16, "PBEsol": 22.35}, "bulk_modulus_GPa": {"r²SCAN": 65, "HSE06": 62, "PBEsol": 65}, "elastic_constants_in_r²SCAN_GPa": {"C11": 90, "C12": 53, "C44": 41}, "band_gap_eV": {"r²SCAN": 1.88, "HSE06": 2.34, "PBEsol": 1.24}, "gap_under_pressure_meV_per_GPa": {"r²SCAN": 65.6, "HSE06": 72.1, "PBEsol": 60.9}}, "lowest_form": {"charge": -1, "net_spin_μB": 0, "structure_in_r²SCAN": {"point_group_within_0.04_Å": "-43m", "in_words": "One Br lies between the sites, with 4 Zn at 2.49 Å.", "nearest_atoms_Å": ["Br 0.00 0.00 0.00", "Zn -1.44 -1.44 1.44", "Zn 1.44 1.44 1.44", "Zn 1.44 -1.44 -1.44", "Zn -1.44 1.44 -1.44"]}, "Bader_charges_and_volumes_in_r²SCAN": "Br -0.57 e and 22.3 Å³; the perfect host's Se -0.84 e and 30.9 Å³; the perfect host's Zn +0.84 e and 14.6 Å³", "elastic_dipole_eV": {"r²SCAN": [14.5, 14.5, 14.5, 0.0, 0.0, 0.0], "HSE06": [13.7, 13.7, 13.7, 0.0, 0.0, 0.0], "PBEsol": [13.6, 13.6, 13.6, 0.0, 0.0, 0.0]}, "relaxation_volume_Å3": {"r²SCAN": 35.5, "HSE06": 35.4, "PBEsol": 33.5}, "relaxation_volume_with_the_Fermi_level_at_the_conduction_band_Å3": {"r²SCAN": 25.0, "HSE06": 23.8, "PBEsol": 23.7}}, "saddle": {"charge": -1, "net_spin_μB": 0, "structure_in_r²SCAN": {"point_group_within_0.04_Å": "m", "in_words": "One Br lies between the sites, with 1 Zn at 2.29 Å. One Se lies between the sites, with 3 Zn at 2.38 to 2.41 Å. A site of Se, which in the perfect crystal has 4 neighbours at a mean 2.45 Å, is empty, with 3 Zn at 2.45 to 2.58 Å and 1 Zn at 3.39 Å from its middle. The host's other largest moves are Zn by 0.94 Å, Se by 0.42 Å, Se by 0.39 Å and Se by 0.35 Å.", "nearest_atoms_Å": ["Se 0.96 0.78 0.96", "Br -0.85 -0.60 -0.85", "Zn -2.08 -2.09 -2.08", "Zn 1.47 -1.49 1.47", "Zn 1.39 1.31 -1.35", "Zn -1.35 1.31 1.39", "Se 3.02 -0.23 3.02", "Se 2.96 2.91 -0.13", "Se -3.21 -0.23 -3.21"]}, "Bader_charges_and_volumes_in_r²SCAN": "Br -0.64 e and 31.1 Å³; Se -0.81 e and 25.2 Å³", "elastic_dipole_eV": {"r²SCAN": [10.9, 11.2, 10.9, 5.7, 7.7, 5.7], "HSE06": [10.5, 10.7, 10.5, 5.3, 7.5, 5.3], "PBEsol": [9.7, 10.0, 9.7, 4.7, 7.4, 4.7]}, "relaxation_volume_Å3": {"r²SCAN": 27.0, "HSE06": 27.3, "PBEsol": 24.1}, "relaxation_volume_with_the_Fermi_level_at_the_conduction_band_Å3": {"r²SCAN": 16.5, "HSE06": 15.7, "PBEsol": 14.4}}, "hop": {"largest_moves_between_its_ends": "Br by (2.0, 0.0, -2.0) Å", "barrier_eV": {"r²SCAN": 0.07, "HSE06": 0.12, "PBEsol": 0.0}, "migration_dipole_eV": {"r²SCAN": [-3.6, -3.3, -3.6, 5.7, 7.7, 5.7], "HSE06": [-3.2, -3.0, -3.2, 5.3, 7.5, 5.3], "PBEsol": [-3.9, -3.6, -3.9, 4.7, 7.4, 4.7]}, "migration_volume_Å3": {"r²SCAN": -8.5, "HSE06": -8.1, "PBEsol": -9.4}, "slopes_of_the_barrier": {"meV_per_%_of_biaxial_strain": {"(0 0 1), (1 0 0)": {"r²SCAN": 27, "HSE06": 25, "PBEsol": 28}, "(0 1 0)": {"r²SCAN": 33, "HSE06": 29, "PBEsol": 36}}, "meV_per_%_of_strain_under_uniaxial_stress": {"[1 1 0], [0 1 1]": {"r²SCAN": -43, "HSE06": -40, "PBEsol": -32}, "[1 -1 0], [0 1 -1]": {"r²SCAN": 70, "HSE06": 66, "PBEsol": 61}, "[1 0 -1]": {"r²SCAN": 93, "HSE06": 89, "PBEsol": 91}, "[1 0 1]": {"r²SCAN": -60, "HSE06": -60, "PBEsol": -55}}}, "classical_rates_with_an_assumed_prefactor_of_1e13_per_s": {"at_400_°C": "A method's barrier is under 3 kT, so such a rate doesn't apply."}}, "agreement_of_the_methods": "Each of the defect's volumes and slopes has 3 methods. Of the 11 that aren't close to zero, they agree on every sign, and their range is a median 12% of the largest size.", "series_in_r²SCAN": {"hydrostatic_pressure": {"volume_change_%": [-1.5, 0.0, 1.5], "pressure_GPa": [1.01, 0.0, -0.94], "lowest_form": {"mean_distance_from_Br_to_its_4_nearest_Zn_Å": [2.479, 2.49, 2.5]}, "saddle": {"mean_distance_from_Br_to_its_1_nearest_Zn_Å": [2.29, 2.29, 2.291]}, "barrier_eV": [0.013, 0.068, 0.117]}, "biaxial_strain_on_(0 0 1)_unless_another_is_named": {"strain_%": [-2.0, -1.0, 0.0, 1.0, 2.0], "stress_GPa": [-1.73, -0.84, 0.0, 0.78, 1.52], "volume_change_per_unit_strain": 0.83, "lowest_form": {"mean_distance_from_Br_to_its_4_nearest_Zn_Å": [2.479, 2.484, 2.49, 2.496, 2.502]}, "saddle": {"plane": ["(0 1 0)", "(0 1 0)", null, "(0 0 1)", null], "mean_distance_from_Br_to_its_1_nearest_Zn_Å": [2.297, 2.293, 2.29, 2.311, null]}, "barrier_eV": [null, 0.027, 0.068, 0.091, null], "notes": ["Where the barrier is null for no other reason, the saddle's structure has come level with the lowest form or below it, so the hop has changed."]}, "uniaxial_stress_along_[1 1 0]_unless_another_is_named": {"strain_%": [-1.0, 0.0, 1.0], "stress_GPa": [-0.83, 0.0, 0.8], "volume_change_per_unit_strain": 0.42, "lowest_form": {"mean_distance_from_Br_to_its_4_nearest_Zn_Å": [2.487, 2.49, 2.493]}, "saddle": {"direction": ["[1 0 -1]", null, "[1 0 1]"], "mean_distance_from_Br_to_its_1_nearest_Zn_Å": [2.297, 2.29, 2.295]}, "barrier_eV": [null, 0.068, null], "notes": ["Where the barrier is null for no other reason, the saddle's structure has come level with the lowest form or below it, so the hop has changed."]}}, "run_times": ["r²SCAN relaxation and search for lower states of the perfect supercell, in the DFT code (256 atoms): 343 s on 32 vCPUs (Intel Xeon).", "r²SCAN relaxation and search for lower states, in the DFT code (257 atoms): 617 s on 32 vCPUs (AMD EPYC 9755).", "r²SCAN relaxations and searches for lower states under strain of the perfect supercell, in the DFT code, 6 runs (256 atoms): 743 to 1,732 s each on 32 vCPUs (AMD EPYC 9755, Intel Xeon 6975P-C).", "r²SCAN relaxations and searches for lower states under strain, in the DFT code (257 atoms): 4,691 s on 32 vCPUs (AMD EPYC 9755).", "r²SCAN saddle search and search for lower states, in the DFT code (257 atoms): 3,747 s on 32 vCPUs (Intel Xeon Platinum 8488C).", "r²SCAN saddle searches and searches for lower states under strain, in the DFT code (257 atoms): 9,882 s on 32 vCPUs (Intel Xeon 6975P-C).", "HSE06 relaxation and search for lower states of the perfect supercell, in the DFT code (256 atoms): 89 s on one H100.", "HSE06 relaxation and search for lower states, in the DFT code (257 atoms): 104 s on one H100.", "HSE06 saddle search and search for lower states, in the DFT code (257 atoms): 106 s on one H100.", "PBEsol relaxation and search for lower states of the perfect supercell, in the DFT code (256 atoms): 365 s on 32 vCPUs (AMD EPYC 9755).", "PBEsol relaxation and search for lower states, in the DFT code (257 atoms): 866 s on 32 vCPUs (Intel Xeon Platinum 8259CL).", "PBEsol saddle search and search for lower states, in the DFT code (257 atoms): 456 s on 32 vCPUs (AMD EPYC 9755)."]}